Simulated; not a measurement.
{"material": "LuIr3B2", "structure_type": "space group P6/mmm", "space_group": "P6/mmm (191)", "method": "Plane-wave PAW DFT, on a perfect, fully ordered crystal. r²SCAN, PBEsol and RPBE each relaxed it at 0 K within its space group, and searched its primitive cell for a lower electronic or magnetic state. Each keeps its own lattice. The main method is r²SCAN, whose lattice and moments any further method takes, with no such search. Spin–orbit coupling is left out unless it's named. Each film or square line is a flawless single crystal at 295 K, with the bulk's bands, and with walls that are assumed to scatter every electron diffusely. Grain boundaries, liners, surface states and confinement are left out, so the narrowest widths only show that model's limit. It's solved in the relaxation-time approximation, in which each state takes the transport time of the nearest patch of the Fermi surface in the bulk's full Boltzmann solution for scattering by phonons. A mean is over 192 evenly spread orientations, as for long grains in series.", "lab_check": "This model passed its lab check on elemental metals' films. With diffuse faces the main method differed from 16 measured rises in resistivity of thin single-crystal films, of 6 elemental metals and nearly all from one laboratory, by 39% on average (12 too low), where our limit for passing is 50%, and gave about half of the one magnet's. It differed from 12 less certain values by a factor of 1.5 on average. An earlier study of this model missed a stricter limit on more films. Lines are unchecked. No compound has a firm check.", "conventional_cell_by_method": {"r²SCAN": {"a_A": 5.4147, "c_A": 3.1112}, "PBEsol": {"a_A": 5.3805, "c_A": 3.1146}, "RPBE": {"a_A": 5.4612, "c_A": 3.1571}}, "primitive_cell_in_r²SCAN": {"vectors_A": [[5.4147, 0.0, 0.0], [-2.7074, 4.6893, 0.0], [0.0, 0.0, 3.1112]], "fractional_sites": [["Lu", 0.0, 0.0, 0.0], ["Ir", 0.5, 0.0, 0.5], ["Ir", 0.0, 0.5, 0.5], ["Ir", 0.5, 0.5, 0.5], ["B", 0.3333, 0.6667, 0.0], ["B", 0.6667, 0.3333, 0.0]]}, "doubts": ["Some of these results are doubtful; see the notes after them."], "largest_difference_from_a_fuller_solution_on_the_Cartesian_axes_at_5_to_20_nm_percent": {"RPBE": 1.1}, "widths_nm": [2, 3, 4, 5, 7, 10, 15, 20, 30, 50], "mean_resistivity_uohm_cm": {"RPBE": {"bulk": 86.4, "film": [153.0, 132.0, 121.0, 114.0, 106.0, 99.7, 95.0, 92.7, 90.5, 88.8], "line": [216.0, 174.0, 152.0, 139.0, 124.0, 112.0, 103.0, 98.9, 94.6, 91.2]}}, "least_and_most_of_the_orientations_tried_in_RPBE_uohm_cm": {"film": {"5 nm": [32.3, 154.0], "10 nm": [30.4, 134.0], "20 nm": [29.5, 124.0]}, "line": {"5 nm": [35.9, 185.0], "10 nm": [32.2, 149.0], "20 nm": [30.4, 132.0]}}, "by_top_face_in_RPBE_uohm_cm": {"(0001), with the current along [11-20]": {"film": {"5 nm": 142.0, "10 nm": 129.0, "20 nm": 122.0}, "line": {"5 nm": 180.0, "10 nm": 146.0, "20 nm": 130.0}}, "(0001), with the current at right angles to [11-20]": {"film": {"5 nm": 142.0, "10 nm": 129.0, "20 nm": 122.0}, "line": {"5 nm": 171.0, "10 nm": 143.0, "20 nm": 129.0}}, "(10-10), with the current along [0001]": {"film": {"5 nm": 32.3, "10 nm": 30.4, "20 nm": 29.5}, "line": {"5 nm": 35.9, "10 nm": 32.2, "20 nm": 30.4}}, "(10-10), with the current at right angles to [0001]": {"film": {"5 nm": 147.0, "10 nm": 131.0, "20 nm": 123.0}, "line": {"5 nm": 180.0, "10 nm": 146.0, "20 nm": 130.0}}, "(11-20), with the current along [0001]": {"film": {"5 nm": 32.5, "10 nm": 30.5, "20 nm": 29.5}, "line": {"5 nm": 35.9, "10 nm": 32.2, "20 nm": 30.4}}, "(11-20), with the current at right angles to [0001]": {"film": {"5 nm": 144.0, "10 nm": 130.0, "20 nm": 122.0}, "line": {"5 nm": 171.0, "10 nm": 143.0, "20 nm": 129.0}}, "(10-11), with the current along [-12-10]": {"film": {"5 nm": 152.0, "10 nm": 133.0, "20 nm": 124.0}, "line": {"5 nm": 185.0, "10 nm": 149.0, "20 nm": 132.0}}, "(10-11), with the current at right angles to [-12-10]": {"film": {"5 nm": 126.0, "10 nm": 106.0, "20 nm": 96.9}, "line": {"5 nm": 147.0, "10 nm": 117.0, "20 nm": 102.0}}}, "no_result": {"r²SCAN": "Its harmonic phonons have imaginary modes, of up to 2.5i meV, beside which the resistivity has no converged value. With any such modes left out, the bulk's mean came to 64.4 µΩ cm at 295 K, which may be far off.", "PBEsol": "Its harmonic phonons have imaginary modes, of up to 2.6i meV, beside which the resistivity has no converged value. With any such modes left out, the bulk's mean came to 52.2 µΩ cm at 295 K, which may be far off.", "r²SCAN with spin–orbit coupling": "Its harmonic phonons have imaginary modes, of up to 2.4i meV, beside which the resistivity has no converged value. With any such modes left out, the bulk's mean came to 82.9 µΩ cm at 295 K, which may be far off."}, "mean_resistivity_of_a_10_nm_line": {"over_copper's_in_the_same_functional": {"RPBE": 12.9}}, "mean_resistivity_of_a_5_nm_line": {"over_copper's_in_the_same_functional": {"RPBE": 9.01}}, "notes_on_the_results": {"doubts": ["In r²SCAN, PBEsol and RPBE the program warned that its phonons hadn't converged with their meshes.", "Its lattice has imaginary harmonic phonons at 295 K in r²SCAN, PBEsol and r²SCAN with spin–orbit coupling, of up to 2.6i meV. Whether the real crystal keeps this structure wasn't calculated."]}, "run_times": ["r²SCAN relaxation of the crystal, with a search for lower electronic states, in the DFT code (6 atoms): 55 s on 32 vCPUs (AMD EPYC).", "PBEsol relaxation of the crystal, with a search for lower electronic states, in the DFT code (6 atoms): 59 s on 32 vCPUs (Intel Xeon).", "RPBE relaxation of the crystal, with a search for lower electronic states, in the DFT code (6 atoms): 40 s on 32 vCPUs (AMD EPYC 9755).", "r²SCAN phonons and phonon-limited resistivity, in the DFT code (6 atoms): 2,645 s on 32 vCPUs (Intel Xeon).", "PBEsol phonons and phonon-limited resistivity, in the DFT code (6 atoms): 758 s on 32 vCPUs (Intel Xeon).", "RPBE phonons and phonon-limited resistivity, in the DFT code (6 atoms): 1,477 s on 32 vCPUs (Intel Xeon).", "r²SCAN with spin–orbit coupling phonons and phonon-limited resistivity, in the DFT code (6 atoms): 4,079 s on 32 vCPUs (AMD EPYC)."]}